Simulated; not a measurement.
{"formula": "Hg2AsCl2", "space_group": "C2/m", "property": "dielectric response", "method": {"name": "r²SCAN perturbation theory for the field, and r²SCAN+rVV10 finite displacements for the vibrations, at 0 K", "program": "dft", "known_error": "In our tests against measurements, in r²SCAN, electronic permittivities of main-group and closed-shell compounds were typically 4% too high (65 crystals), and static ones under 20 were 4% off (85, mostly measured at room temperature)."}, "notes": ["The indices and the reflectance, at normal incidence, hold well below the gap and above the vibrations, and the polarisability is by Clausius and Mossotti's relation. A single permittivity is a mean over directions, and the single index and the reflectance follow from the mean electronic permittivity. The principal indices are listed lowest first, and the birefringence is their spread.", "Tensors have x along a and y in the plane of a and b, and a Born tensor is that of the atom at its site's listed position, with a row for each direction of the field. An element's sites are numbered in the structure's order.", "The listed frequencies are harmonic, at Γ and transverse, with each degenerate set given once. Stability away from Γ wasn't calculated.", "The values leave out spin–orbit coupling.", "The remaining notes are on the crystal's structure and ground state.", "The gap in r²SCAN+rVV10 is typically 20 to 30% too narrow, by our tests."], "caution": "Some of these results are doubtful; see the notes after them.", "values": {"static_permittivity": 18.8, "electronic_permittivity": 6.56, "ionic_permittivity": 12.2, "refractive_index": 2.56, "principal_refractive_indices": [2.421, 2.615, 2.644], "birefringence": 0.223, "reflectance_below_the_gap": 0.192, "electronic_polarisability_Å3_per_formula_unit": 19.7, "static_permittivity_tensor": [[13.1, 0, -0.7], [0, 20.1, 0], [-0.7, 0, 23.2]], "electronic_permittivity_tensor": [[6.57, 0, 0.55], [0, 6.84, 0], [0.55, 0, 6.28]], "born_charges_e": [{"site": "Hg1", "mean": 2.18, "tensor": [[2.72, 0, 0.18], [0, 1.62, 0], [0.19, 0, 2.19]]}, {"site": "Hg2", "mean": 2.27, "tensor": [[2.71, 0, 0.5], [0, 1.72, 0], [0.37, 0, 2.37]]}, {"site": "Hg3", "mean": 1.55, "tensor": [[1.31, 0.09, 0.2], [0.19, 2.14, 0.7], [0.24, 0.66, 1.2]]}, {"site": "As1", "mean": -0.19, "tensor": [[-0.05, 0, -0.38], [0, -0.76, 0], [-0.49, 0, 0.23]]}, {"site": "As2", "mean": -0.23, "tensor": [[0.1, 0, -0.26], [0, -0.78, 0], [-0.47, 0, -0.02]]}, {"site": "Cl1", "mean": -1.75, "tensor": [[-2.35, 0, 0.12], [0, -1.24, 0], [0.25, 0, -1.68]]}, {"site": "Cl2", "mean": -1.56, "tensor": [[-2.2, 0, -0.4], [0, -1.15, 0], [-0.29, 0, -1.33]]}, {"site": "Cl3", "mean": -1.9, "tensor": [[-1.78, 0.03, -0.08], [0.19, -1.85, 0.23], [-0.02, 0.21, -2.08]]}], "infrared_active_frequencies_cm-1": [25, 28, 33, 42, 44, 48, 51, 65, 67, 70, 74, 84, 108, 113, 114, 126, 133, 140, 163, 167, 180, 214, 220, 239, 253, 259, 278], "permittivity_that_each_adds": [0.4, 1.23, 0.05, 0.38, 0.19, 0.26, 1.26, 1.35, 2.14, 0.2, 0.93, 1.89, 0.81, 0.22, 0.06, 0.01, 0.02, 0.12, 0.07, 0.15, 0.13, 0.0, 0.0, 0.08, 0.04, 0.13, 0.1], "other_optical_frequencies_cm-1": [13, 26, 26, 30, 36, 45, 47, 59, 60, 67, 69, 80, 86, 90, 91, 113, 129, 131, 134, 141, 169, 189, 233, 240, 259, 270, 272, 283, 299, 310], "highest_polar_longitudinal_frequency_cm-1": 288}, "structure": {"cell": {"a": 14.029, "b": 8.231, "c": 8.862, "beta": 97.2}, "sites": [["Hg", "4i", 0.2185, 0, 0.4793], ["Hg", "4i", 0.2775, 0, 0.9583], ["Hg", "8j", 0.0183, 0.247, 0.7561], ["As", "4i", 0.0423, 0, 0.3898], ["As", "4i", 0.4442, 0, 0.0919], ["Cl", "4i", 0.1103, 0, 0.0148], ["Cl", "4i", 0.3913, 0, 0.5198], ["Cl", "8j", 0.2313, 0.2247, 0.7389]], "relaxed_in": "r²SCAN+rVV10", "starting_structure": "a measured one from the Crystallography Open Database"}, "ground_state": {"method": "r²SCAN+rVV10", "program": "dft", "energy_above_hull_meV_per_atom": 0, "magnetic_order": "none"}, "notes_on_the_results": {"notes": ["Of the 12.2 that the ions add to the mean permittivity, 2.14 comes from the vibration at 67 cm⁻¹ (kinetic energy 78% Cl and 21% Hg), 1.89 from that at 84 cm⁻¹ (48% Cl, 31% Hg and 21% As) and 1.35 from that at 65 cm⁻¹ (59% Hg, 31% Cl and 10% As). The lowest vibration that adds 0.1 or more is at 25 cm⁻¹ (95% Hg), and adds 0.40. The polar vibrations' mean frequency, weighted by what each adds and taken over inverse squares, is 52 cm⁻¹.", "The lowest optical vibration's kinetic energy is 91% Hg, and the highest one's 79% Cl and 14% Hg.", "The lowest frequency is too near zero to tell whether the crystal would distort, since for such a vibration a real one under 20 cm⁻¹ can't be told from an imaginary one.", "The structure's symmetry forbids piezoelectricity."]}, "run_times": {"this_property": ["r²SCAN+rVV10 finite-difference Γ-point phonons with their ground state (20 atoms, 36 k-points): 6.2 min on 16 vCPUs (Intel Xeon).", "r²SCAN DFPT permittivity and Born charges with their ground state (20 atoms, 36 k-points, further k-points of its own for the field's response): 2.8 min on 16 vCPUs (Intel Xeon).", "Together these used 2.4 vCPU-hours."]}}